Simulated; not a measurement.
{"formula": "CoTa2O6", "space_group": "P4_2/mnm", "property": "the electronic and static permittivities, Born charges and optical vibrations at Γ", "method": {"name": "the dielectric response, starting from the crystal as relaxed in r²SCANh", "program": "our DFT code", "run_in": "r²SCAN, with HSE06's ε∞", "as_run": ["A magnet's response isn't set up here in r²SCANh, so the crystal was relaxed again in r²SCAN. Its cell is then 0.4% larger, and its gap on the k-mesh is 1.71 eV."], "in_general": "Perturbation theory gives the electronic permittivity and, except in most magnets, the Born charges. Where it can't take the ground state's functional, another stands in. Harmonic vibrations give the ions' part. Against measurements, r²SCAN's electronic permittivity was typically 5% off (HSE06's 2%), at worst 31% high or 66% low, and the top frequency 3%. Across 120 crystals, r²SCAN's static permittivity was typically 4% off below 20, and 21% above. Our DFT code gives the electrons' response and force constants. A repeat uses VASP. Our own scripts take slopes where runs give only forces or Berry phases, impose symmetry and sum rules, find the modes, and apply Gonze and Lee's formulas."}, "notes": ["A magnet's response isn't set up here in r²SCANh, so the crystal was relaxed again in r²SCAN. Its cell is then 0.4% larger, and its gap on the k-mesh is 1.71 eV."], "caution": "Some of these results are doubtful; see the notes after them.", "values": {"electronic_permittivity": "4.84 (in HSE06, on the structure from r²SCAN)", "static_permittivity": 31.1, "refractive_index": "2.2 (in HSE06, on the structure from r²SCAN)", "birefringence": "0.08 (in HSE06, on the structure from r²SCAN)", "lowest_optical_vibration_at_Γ_in_cm⁻¹": "34 (in r²SCAN)", "highest_vibration_at_Γ_without_the_longitudinal_shift_in_cm⁻¹": "882 (in r²SCAN)", "highest_vibration_at_Γ_with_the_longitudinal_shift_in_cm⁻¹": 882}, "structure": {"cell": {"a": 4.735, "c": 9.129}, "sites": [["Co", "2a", 0, 0, 0], ["Ta", "4e", 0, 0, 0.3309], ["O", "4f", 0.311, 0.311, 0], ["O", "8j", 0.2955, 0.2955, 0.3236]], "relaxed_in": "r²SCANh", "starting_structure": "a measured one from the Crystallography Open Database"}, "notes_on_the_results": {"notes": ["Our DFT code calculated the vibrations at Γ and the Born charges in r²SCAN, from the forces and the Berry phases with atoms moved, for the relaxed crystal, in its magnetic order and averaged over that order's domains. Perturbation theory here doesn't take that functional with spin, so the electronic permittivity is HSE06's, on the same structure. The field's k-mesh was a little too coarse. So the response is corrected by half of the change that PBEsol+U shows from that mesh to a converged one, since HSE06's electronic permittivity changed by about that share in our tests. Uncorrected, its mean is 4.79. In our tests HSE06's electronic permittivity was 5% below the measured one in MnO, and 7 to 25% below PBEsol+U's in four oxides.", "Electronic permittivity ε∞, with the ions held: 4.72 in the plane of a and b and 5.08 along c, with a mean of 4.84. Well below the gap and above the vibrations, the mean gives a refractive index of 2.200, and the birefringence is 0.080, with the higher index for a field along c.", "Born charges in e, as means over directions: Co +2.29 (principal values +1.89, +2.05 and +2.92), Ta +7.43 (principal values +6.29, +7.99 and +8.01), O1 −2.75 (principal values −3.95, −3.04 and −1.25), O2 −2.91 (principal values −5.26, −2.18 and −1.30).", "Static permittivity, with the ions free and the cell held: 31.0 in the plane of a and b and 31.4 along c, with a mean of 31.1. Of the 26.3 that the ions add to the mean, 13.6 comes from the vibration at 218 cm⁻¹ (kinetic energy 70% O, 17% Ta and 13% Co) and 7.88 from that at 282 cm⁻¹ (77% O and 13% Co). The lowest vibration that adds 0.1 or more is at 129 cm⁻¹ (60% Co and 35% Ta), and adds 0.22. The polar vibrations' mean frequency, weighted by what each adds and taken over inverse squares, is 245 cm⁻¹.", "Optical vibrations at Γ, without the longitudinal shift, run from 34 to 882 cm⁻¹, and number 51. The lowest one's kinetic energy is 99% Ta, and the highest one's 99% O. With the field that a long polar wave brings, the polar vibrations reach 869 cm⁻¹ at most, so the highest frequency is still the 882 of one that isn't polar.", "For comparison, the crystal was relaxed again and calculated wholly in PBEsol, with a U of 3.32 eV on Co. Its volume there is 0.1% smaller. That gives a mean electronic permittivity of 5.88 and a static one of 32.2, with the lowest vibration at 36 cm⁻¹."], "on_the_method": {"caveats": ["Our DFT code calculated the vibrations at Γ and the Born charges in r²SCAN, from the forces and the Berry phases with atoms moved, for the relaxed crystal, in its magnetic order and averaged over that order's domains. Perturbation theory here doesn't take that functional with spin, so the electronic permittivity is HSE06's, on the same structure. The field's k-mesh was a little too coarse. So the response is corrected by half of the change that PBEsol+U shows from that mesh to a converged one, since HSE06's electronic permittivity changed by about that share in our tests. Uncorrected, its mean is 4.79. In our tests HSE06's electronic permittivity was 5% below the measured one in MnO, and 7 to 25% below PBEsol+U's in four oxides."]}}, "run_times": {"this_calculation": ["Our DFT code, r²SCAN single point (36 atoms, 24 k-points, spin-polarised): 26 s on 4 vCPUs (AMD EPYC).", "Our DFT code, r²SCAN single point (36 atoms, 90 k-points, spin-polarised): 56 s on 16 vCPUs (Intel Xeon).", "Our DFT code, r²SCAN relaxation (36 atoms, 24 k-points, spin-polarised, 5 steps): 33 s on 16 vCPUs (Intel Xeon).", "Our DFT code, r²SCAN single point with band energies, 3 runs (36 atoms, 90 k-points, spin-polarised): from 44 s (bands at 7 k-points) to 2.0 min (bands at 55 k-points) on 16 vCPUs, summing to 3.5 min.", "Our DFT code, r²SCAN finite-difference Γ-point phonons with their ground state (36 atoms, 32 k-points, spin-polarised): 39 min on 16 vCPUs (AMD EPYC).", "Our DFT code, r²SCAN single point with Berry-phase polarisation, 31 runs (36 atoms, 72 k-points, spin-polarised): 2.6 to 9.8 min each on 16 vCPUs, summing to 2.8 h.", "Our DFT code, HSE06 single point (36 atoms, 12 k-points, spin-polarised): 43 s on 16 vCPUs (AMD EPYC).", "Our DFT code, HSE06 DFPT permittivity and Born charges with their ground state (36 atoms, 12 k-points, spin-polarised): 31 min on 32 vCPUs (AMD EPYC).", "Our DFT code, PBEsol+U single point, 2 runs (36 atoms, 24 k-points, spin-polarised): 18 to 31 s each on 4 vCPUs (AMD EPYC).", "Our DFT code, PBEsol+U single point, 2 runs (36 atoms, 90 k-points, spin-polarised): 24 s each on 16 vCPUs (AMD EPYC).", "Our DFT code, PBEsol+U search for the lowest filling of the orbitals (36 atoms, 12 k-points, spin-polarised, light settings): 2.4 min on 4 vCPUs (AMD EPYC).", "Our DFT code, PBEsol+U single point with band energies, 6 runs (36 atoms, 90 k-points, spin-polarised): from 25 s (bands at 19 k-points) to 80 s (bands at 55 k-points) on 16 vCPUs, summing to 4.6 min.", "Our DFT code, PBEsol+U DFPT permittivity and Born charges with their ground state, 2 runs (36 atoms, spin-polarised): 2.2 min (12 k-points) and 5.1 min (32 k-points, 32-point k-mesh for the field's response in a reduced basis) on 16 vCPUs (AMD EPYC).", "Our DFT code, PBEsol+U relaxation (36 atoms, 24 k-points, spin-polarised, 5 steps): 46 s on 16 vCPUs (Intel Xeon).", "Our DFT code, PBEsol+U DFPT Γ-point phonons, permittivity and Born charges with their ground state (36 atoms, 32 k-points, 32-point k-mesh for the field's response in a reduced basis, spin-polarised): 68 min on 16 vCPUs (AMD EPYC).", "Together these used 95 vCPU-hours."]}}